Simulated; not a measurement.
{"formula": "Ti5Ge3", "space_group": "P6_3/mcm", "property": "plasma frequency and Fermi velocity", "method": {"name": "r²SCAN", "program": "The DFT code and BoltzTraP2 26.3.1", "known_error": "In our tests on 28 metals, its plasma frequencies missed the measured ones by 13% in the median and were mostly too high, most of all in the magnets Fe and FeSn, at 1.7 and 2.6 times the measured."}, "notes": ["BoltzTraP2 interpolated the bands from 190 irreducible k-points. The sums over the Fermi surface are at 300 K, without spin–orbit coupling. The plasma frequency is Drude's, unscreened. All electrons are taken to have one mean free path λ, which isn't calculated. Correlations that make electrons heavier are left out."], "structure": {"cell": {"a": 7.549, "c": 5.194}, "sites": [["Ti", "4d", "1/3", "2/3", 0], ["Ti", "6g", 0.251, 0, 0.25], ["Ge", "6g", 0.6108, 0, 0.25]], "relaxed_in": "r²SCAN", "starting_structure": "a measured one from the Crystallography Open Database"}, "values": {"plasma_frequency_eV": 2.41, "rms_fermi_velocity_1e5_m_per_s": 2.62, "resistivity_times_mean_free_path_1e-16_ohm_m2": 23.3, "lowest_plasma_frequency_eV": 2.12, "highest_plasma_frequency_eV": 2.91, "resistivity_times_mean_free_path_along_best_axis_1e-16_ohm_m2": 16.7, "resistivity_times_mean_free_path_along_worst_axis_1e-16_ohm_m2": 29.0}, "ground_state": {"method": "r²SCAN", "program": "dft", "energy_above_hull_meV_per_atom": 0, "magnetic_order": "none"}, "notes_on_the_results": {"notes": ["The plasma frequency is 2.12 eV in the ab plane and 2.91 along c, with a root mean square of 2.41.", "The resistivity times λ is 29.0 × 10⁻¹⁶ Ω m² in the ab plane and 16.7 along c, with a harmonic mean of 23.3."]}, "run_times": {"this_property": ["r²SCAN single point with band energies, 5 runs (16 atoms, 216 k-points): from 13 s (bands at 84 k-points) to 37 s (bands at 320 k-points) on 16 vCPUs (AMD EPYC), summing to 2.0 min.", "BoltzTraP2, band interpolation and Boltzmann transport, 3 runs (16 atoms): from 4 s (9 bands, 35 irreducible k-points) to 4 s (10 bands, 190 irreducible k-points) on 4 vCPUs (AMD EPYC), summing to 12 s.", "Together these used 34 vCPU-minutes."]}}